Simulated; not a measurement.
{"formula": "NaCaAlF6", "space_group": "P321", "property": "Seebeck coefficient against doping and temperature", "of": {"carriers": "holes"}, "method": {"name": "Boltzmann equation at a constant relaxation time, on r²SCAN's bands with spin–orbit coupling", "program": "The DFT code and BoltzTraP2 26.3.1", "known_error": "In our only tests with gaps over 1 eV in r²SCAN, on three oxides and TiCoSb, whose gaps reach 2.2 eV, it fell short of all 14 measured coefficients, typically by a third."}, "notes": ["BoltzTraP2 interpolated the bands from 36 k-points that symmetry leaves distinct, and misses further points near the edges by about 1 meV.", "Each mass is that of one parabolic band with as many holes and the same conductivity or Seebeck coefficient.", "The values without an axis are for grains of all orientations side by side.", "While one sign of carrier conducts, the coefficient depends on how the relaxation time changes with energy, and not on its length. The second set of values has scattering in proportion to the density of states, which in doped crystals missed measurements by more, nearly always falling short, and sometimes had the wrong sign.", "Doping only moves the Fermi level in the static crystal's bands, which is crude at 10²¹ per cm³. Phonon drag and polarons are left out, and whether the crystal can be so doped or so heated isn't calculated.", "The remaining notes are on the crystal's structure and ground state.", "The gap of a halide in r²SCAN is typically 25 to 35% too narrow, by our tests."], "caution": "Some of these results are doubtful; see the notes after them.", "values": {"net_doping_per_cm3": [1e+18, 1e+19, 1e+20, 1e+21], "seebeck_coefficient_microvolt_per_K": {"300 K": [830, 632, 434, 233], "600 K": [897, 699, 501, 303], "900 K": [946, 748, 550, 353]}, "seebeck_coefficient_with_scattering_by_density_of_states_microvolt_per_K": {"300 K": [831, 632, 434, 234], "600 K": [905, 707, 509, 312], "900 K": [978, 780, 582, 386]}, "seebeck_coefficient_by_axis_microvolt_per_K": {"a": {"300 K": [844, 645, 447, 251], "600 K": [924, 726, 528, 331], "900 K": [966, 768, 570, 372]}, "c": {"300 K": [826, 628, 429, 227], "600 K": [886, 688, 490, 292], "900 K": [937, 739, 541, 344]}}, "conductivity_over_relaxation_time_1e18_per_ohm_m_s": {"300 K": [0.00045, 0.0045, 0.045, 0.42], "600 K": [0.00027, 0.0027, 0.027, 0.26], "900 K": [0.00021, 0.0021, 0.021, 0.21]}, "conductivity_over_relaxation_time_by_axis_1e18_per_ohm_m_s": {"a": {"300 K": [0.00016, 0.0016, 0.016, 0.15], "600 K": [0.00012, 0.0012, 0.012, 0.11], "900 K": [0.0001, 0.001, 0.01, 0.1]}, "c": {"300 K": [0.001, 0.01, 0.1, 0.97], "600 K": [0.00058, 0.0058, 0.057, 0.55], "900 K": [0.00043, 0.0043, 0.043, 0.42]}}, "fermi_level_below_the_valence_band_top_eV": {"300 K": [-0.22, -0.16, -0.1, -0.03], "600 K": [-0.47, -0.35, -0.23, -0.11], "900 K": [-0.73, -0.56, -0.38, -0.2]}, "conductivity_mass_in_electron_masses": {"300 K": [63, 63, 63, 67], "600 K": [100, 100, 100, 110], "900 K": [130, 130, 130, 140]}, "seebeck_mass_in_electron_masses": {"300 K": [14, 14, 14, 13], "600 K": [11, 11, 11, 11], "900 K": [11, 11, 11, 11]}, "highest_power_factor_over_relaxation_time_1e10_W_per_m_K2_s": {"300 K": 2.3, "600 K": 2.4, "900 K": 2.6}, "doping_at_that_power_factor_per_cm3": {"300 K": 1e+21, "600 K": 1e+21, "900 K": 1e+21}, "seebeck_coefficient_at_that_power_factor_microvolt_per_K": {"300 K": 233, "600 K": 303, "900 K": 353}, "gap_of_these_bands_eV": 8.17}, "structure": {"cell": {"a": 8.913, "c": 5.055}, "sites": [["Na", "3e", 0.2877, 0, 0], ["Ca", "3f", 0.6284, 0, 0.5], ["Al", "1b", 0, 0, 0.5], ["Al", "2d", "1/3", "2/3", -0.0004], ["F", "6g", 0.0852, 0.8913, 0.2992], ["F", "6g", 0.1428, 0.5542, 0.2076], ["F", "6g", 0.2248, 0.7492, 0.7919]], "relaxed_in": "r²SCAN", "starting_structure": "a measured one from the Crystallography Open Database"}, "ground_state": {"method": "r²SCAN", "program": "dft", "energy_above_hull_meV_per_atom": 0, "magnetic_order": "none"}, "notes_on_the_results": {"notes": ["The holes are so heavy that they may hop rather than move in bands, which the calculation assumes.", "The bands have a gap of 8.17 eV, against a gap of 8.17 eV without spin–orbit coupling.", "Within 0.3 eV of their top, the valence bands have maxima at M (one valley), at K (one valley, 0.02 eV lower), at a point near k = (0.33, 0.33, 0.22) (4 valleys, in one spin–orbit branch, 0.06 eV lower), at a point near k = (0, 0, 0.25) (2 valleys, in one spin–orbit branch, 0.07 eV lower) and further off at other points. Here k is in the reciprocal axes of the conventional cell. Valleys with a barrier of under 15 meV between them count as one. Where the coupling parts the spins, a valley that is named for a point may lie beside it.", "The highest power factor is sought among the dopings of 10¹⁷ to 10²¹ per cm³ that give the coefficient the carriers' own sign, and leave the Fermi level within 0.5 eV of the gap. At 300, 600 and 900 K it is still rising at one of those limits."]}, "run_times": {"this_property": ["r²SCAN+SOC single point with band energies, 2 runs (27 atoms, 36 k-points): 47 s (bands at 52 k-points) and 65 s (bands at 24 k-points) on 16 vCPUs.", "BoltzTraP2, band interpolation and Boltzmann transport (27 atoms, 60 bands, 36 irreducible k-points): 12 s on 4 vCPUs (AMD EPYC).", "BoltzTraP2, band interpolation and search for valleys (27 atoms, 60 bands, 36 irreducible k-points): 3 s on 4 vCPUs (AMD EPYC).", "Together these used 31 vCPU-minutes."]}}